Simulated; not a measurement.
{"formula": "La6SiAs2Se3", "space_group": "C2/m", "property": "plasma frequency and Fermi velocity", "method": {"name": "r²SCAN+rVV10", "program": "The DFT code and BoltzTraP2 26.3.1", "known_error": "In our tests on 28 metals, its plasma frequencies missed the measured ones by 13% in the median and were mostly too high, most of all in the magnets Fe and FeSn, at 1.7 and 2.6 times the measured."}, "notes": ["BoltzTraP2 interpolated the bands from 1171 irreducible k-points. The sums over the Fermi surface are at 300 K, without spin–orbit coupling. The plasma frequency is Drude's, unscreened. All electrons are taken to have one mean free path λ, which isn't calculated. Correlations that make electrons heavier are left out."], "values": {"plasma_frequency_eV": 3.52, "rms_fermi_velocity_1e5_m_per_s": 6.58, "resistivity_times_mean_free_path_1e-16_ohm_m2": 26.7, "lowest_plasma_frequency_eV": 3.45, "highest_plasma_frequency_eV": 3.59, "resistivity_times_mean_free_path_along_best_axis_1e-16_ohm_m2": 25.6, "resistivity_times_mean_free_path_along_worst_axis_1e-16_ohm_m2": 27.7}, "structure": {"cell": {"a": 18.957, "b": 4.342, "c": 8.707, "beta": 103.4}, "sites": [["La", "4i", 0.1631, 0, 0.0864], ["La", "4i", 0.1682, 0, 0.5783], ["La", "4i", 0.4986, 0, 0.7576], ["Si", "2a", 0, 0, 0], ["As", "4i", 0.3324, 0, 0.665], ["Se", "2c", 0, 0, 0.5], ["Se", "4i", 0.3324, 0, 0.1677]], "relaxed_in": "r²SCAN+rVV10", "starting_structure": "a calculated one from the Alexandria database"}, "ground_state": {"method": "r²SCAN+rVV10", "program": "dft", "energy_above_hull_meV_per_atom": 7, "magnetic_order": "none"}, "notes_on_the_results": {"notes": ["The plasma frequency is 3.59 eV along b, 3.52 at 18° from [101] and 3.45 at 24° from [10−1], with a root mean square of 3.52. On their own k-mesh, these sums have 0.32 states per eV and atom at the Fermi level.", "The resistivity times λ is 25.6 × 10⁻¹⁶ Ω m² along b, 26.8 at 16° from [101] and 27.7 at 25° from [10−1], with a harmonic mean of 26.7."]}, "run_times": {"this_property": ["r²SCAN+rVV10 single point with band energies, 7 runs (12 atoms, 135 k-points): from 17 s (bands at 69 k-points) to 64 s (bands at 1,171 k-points) on 16 vCPUs, summing to 4.4 min.", "BoltzTraP2, band interpolation and Boltzmann transport, 4 runs (12 atoms, 4 bands): from 3 s (69 irreducible k-points) to 11 s (1,171 irreducible k-points) on 4 vCPUs (AMD EPYC), summing to 23 s.", "Together these used 72 vCPU-minutes."]}}